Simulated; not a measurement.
{"formula": "SrAg4In2Al", "space_group": "R-3m", "property": "plasma frequency and Fermi velocity", "method": {"name": "r²SCAN", "program": "The DFT code and BoltzTraP2 26.3.1", "known_error": "In our tests on 28 metals, its plasma frequencies missed the measured ones by 13% in the median and were mostly too high, most of all in the magnets Fe and FeSn, at 1.7 and 2.6 times the measured."}, "notes": ["BoltzTraP2 interpolated the bands from 144 irreducible k-points. The sums over the Fermi surface are at 300 K, without spin–orbit coupling. The plasma frequency is Drude's, unscreened. All electrons are taken to have one mean free path λ, which isn't calculated. Correlations that make electrons heavier are left out."], "values": {"plasma_frequency_eV": 5.5, "rms_fermi_velocity_1e5_m_per_s": 9.16, "resistivity_times_mean_free_path_1e-16_ohm_m2": 15.6, "lowest_plasma_frequency_eV": 2.76, "highest_plasma_frequency_eV": 6.45, "resistivity_times_mean_free_path_along_best_axis_1e-16_ohm_m2": 11.7, "resistivity_times_mean_free_path_along_worst_axis_1e-16_ohm_m2": 46.0}, "structure": {"cell": {"a": 4.666, "c": 28.414}, "sites": [["Sr", "3a", 0, 0, 0], ["Ag", "6c", 0, 0, 0.141], ["Ag", "6c", 0, 0, 0.408], ["In", "6c", 0, 0, 0.2472], ["Al", "3b", 0, 0, 0.5]], "relaxed_in": "r²SCAN", "starting_structure": "a calculated one from the Alexandria database"}, "ground_state": {"method": "r²SCAN", "program": "dft", "energy_above_hull_meV_per_atom": 122, "magnetic_order": "none"}, "notes_on_the_results": {"notes": ["The plasma frequency is 6.45 eV in the ab plane and 2.76 along c, with a root mean square of 5.50. On their own k-mesh, these sums have 0.31 states per eV and atom at the Fermi level.", "The resistivity times λ is 11.7 × 10⁻¹⁶ Ω m² in the ab plane and 46.0 along c, with a harmonic mean of 15.6."]}, "run_times": {"this_property": ["r²SCAN single point with band energies (8 atoms, 338 k-points, bands at 50 k-points): 23 s on 4 vCPUs (Intel Xeon).", "r²SCAN single point with band energies, 2 runs (8 atoms, 338 k-points): 8 s (bands at 144 k-points) and 31 s (bands at 320 k-points) on 16 vCPUs.", "BoltzTraP2, band interpolation and Boltzmann transport, 2 runs (8 atoms, 6 bands): 10 s (50 irreducible k-points) and 11 s (144 irreducible k-points) on 4 vCPUs (AMD EPYC).", "Together these used 13 vCPU-minutes."]}}